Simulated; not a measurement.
{"formula": "Ba2NdMoO6", "space_group": "P-1", "property": "surface energy and band edges", "of": {"face": "(1 0 0)", "terminations": ["O, with Ba at 0.21 Å beneath it as cut", "Nd, with O at 1.08 Å beneath it as cut"]}, "method": {"name": "r²SCAN+U (U = 2.7 eV on Mo) on a slab", "program": "our DFT code"}, "notes": ["The cut breaks 19.0 Ba–O (2.75 to 3.28 Å) and 9.5 Nd–O (2.33 to 2.36 Å) bonds per nm², for the two new faces together.", "The slab's two sides differ, so its energy and stress are their means, and any pair of numbers is in the order of the terminations.", "With a U, the d or f electrons at a face may have several states, and no other was sought.", "The slab is bare and stoichiometric. A learned potential (PET-OMat) chose its cut.", "The remaining notes are on the crystal's structure and ground state.", "The crystal's structure is within 0.1 Å of space group C2/m.", "Nd is calculated as trivalent, with its 4f electrons held in the core, so their moment and levels are left out. Its PAW file is pslibrary's, regenerated with an added f projector that was set by agreement with VASP.", "The gap in r²SCAN+U may be too narrow, but a U on Mo or W can also open a gap in a crystal that is really a metal.", "r²SCAN+U can choose the wrong magnetic order, or give one to a crystal that really has none.", "A U can give moments to a compound with one d electron that really has none, as it does the metal SrVO₃, and VO₂, whose ions really pair."], "caution": "Some of these results are doubtful; see the notes after them.", "values": {"mean_surface_energy_J_per_m2": null, "ionisation_energy_eV": null, "electron_affinity_eV": null}, "structure": {"cell": {"a": 6.042, "b": 6.007, "c": 6.081, "alpha": 59.7, "beta": 59.82, "gamma": 88.65}, "sites": [["Ba", "2i", 0.2591, 0.7552, 0.4929], ["Nd", "1a", 0, 0, 0], ["Mo", "1e", 0.5, 0.5, 0], ["O", "2i", 0.2177, 0.6636, 0.055], ["O", "2i", 0.3013, 0.2394, 0.4643], ["O", "2i", 0.3039, 0.2341, -0.0021]], "relaxed_in": "r²SCAN+U (U = 2.7 eV on Mo)", "starting_structure": "a measured one from the Crystallography Open Database", "slab": {"atoms": 100, "thickness_A": 24.8, "surface_cell": {"a": 6.02, "b": 10.48, "gamma": 90.8}}}, "ground_state": {"method": "r²SCAN+U", "program": "our DFT code", "energy_above_hull_meV_per_atom": 4, "magnetic_order_without_4f_moments": "antiferromagnetic"}, "notes_on_the_results": {"notes": ["Those differ slightly, which adds to the error of any difference between the runs, and can by itself fail a check.", "As cut, the slab has an electric field inside, from a polar cut or from charge that passes between its sides, and it wasn't relaxed. Another termination of this face needn't have one. Such a field tilts a slab's levels, and makes its energy depend on its thickness. So its figures are unreliable, and none is given as a value."], "on_the_method": {"known_error": "None applies, since it gives no value."}}, "run_times": {"this_property": ["The learned potential PET-OMat, first guess at the structure, which DFT may not use (20 atoms): 7 s on 4 vCPUs (Intel Xeon).", "The learned potential PET-OMat, screening and relaxations of candidate slabs, 4 runs (at most 96 atoms): from 1.9 min (1 face) to 5.3 min (12 faces) on 16 vCPUs (AMD EPYC), summing to 12 min.", "Our DFT code, r²SCAN+U relaxation in a fixed cell, 8 runs (spin-polarised): from 78 s (20 atoms, 105 k-points, 6 steps) to 14 min (100 atoms, 12 k-points, cell with vacuum, 8 steps) on 16 vCPUs (AMD EPYC), summing to 46 min.", "Our DFT code, r²SCAN+U single point, 16 runs (spin-polarised): from 21 s (20 atoms, 105 k-points) to 24 min (100 atoms, 15 k-points, cell with vacuum) on 16 vCPUs (AMD EPYC), summing to 70 min.", "Our DFT code, r²SCAN+U single point, 2 runs (100 atoms, 54 k-points, spin-polarised, cell with vacuum): 25 to 41 min each on 32 vCPUs.", "Our DFT code, r²SCAN+U single point with band energies, 5 runs (spin-polarised): from 10 s (20 atoms, 24 k-points, bands at 1 k-point) to 8.3 min (100 atoms, 15 k-points, bands at 17 k-points, cell with vacuum) on 16 vCPUs (AMD EPYC), summing to 20 min.", "Our DFT code, HSE06 single point with band energies, 2 runs (20 atoms, 24 k-points, bands at 3 k-points, spin-polarised): 5.0 to 6.9 min each on 16 vCPUs (AMD EPYC).", "Our DFT code, PBEsol+U single point, 2 runs (20 atoms, 8 k-points, spin-polarised): 12 to 13 s each on 4 vCPUs (AMD EPYC).", "Our DFT code, PBEsol+U search for the lowest filling of the orbitals (20 atoms, 8 k-points, spin-polarised, light settings): 62 s on 4 vCPUs (AMD EPYC).", "Our DFT code, HSE06 single point (40 atoms, 6 k-points, spin-polarised, cell with vacuum): 55 min on 16 vCPUs (AMD EPYC).", "Our DFT code, r²SCAN+U relaxation in a fixed cell (60 atoms, 12 k-points, spin-polarised, cell with vacuum, 13 steps): 73 min on 16 vCPUs (AMD EPYC).", "Our DFT code, HSE06 single point, unfinished, 2 runs (60 atoms, 6 k-points, spin-polarised, cell with vacuum): 5.0 h each on 16 vCPUs (AMD EPYC).", "Together these used 272 vCPU-hours.", "These runs were for 5 cuts of its faces together."]}}